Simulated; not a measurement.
{"property": "core-level binding energies and their shifts (XPS)", "surface": "Mo(110), with half a layer of O in threefold hollows (2×1)", "species": "triazole (1,2,4-triazole), adsorbed whole. 1 of its N is bonded to 1 Mo of the surface. It donates 1 hydrogen bond.", "structure_from": "r²SCAN+rVV10 in our DFT code relaxed it, after a search with a learned potential. It's the lowest structure found in which the adsorbate stays whole, and its reactions, which may lead lower, weren't searched for. In that functional it lies at -1.38 eV from the clean slab and the free adsorbate.", "series": ["Core levels after adsorption of aromatic rings on Mo(110), with half a layer of O in threefold hollows (2×1), changing the ring", "Core levels after adsorption of triazole on metals with adsorbed O, changing the metal, with its usual cover of O", "Core levels after adsorption of triazole on the metals, nitrides and oxides that meet in selective deposition, changing the surface"], "slab": "The slab was cut from the bulk crystal, with 4 atomic layers. The lowest 2 are held at the bulk's places. Here its cell has 64 Mo, 8 O, 2 C, 3 N and 3 H in all, on 1.12 nm², which makes 0.89 of the added species per nm². The pattern of O is borrowed from W(110).", "definition": "A binding energy is the energy that takes one electron out of that atom's core shell, with the other electrons relaxed and the nuclei held, as in the main line of an X-ray photoelectron spectrum (XPS). It counts from the Fermi level. For a shift from a gas, the clean face's work function is added. A shift is this line less the other, so that a positive one is a higher binding energy. Its initial-state part is the change in the depth of the shell's Kohn–Sham level without a hole, and its final-state part is the rest, which is negative where the hole is better screened. Satellites, multiplets and vibrations are left out.", "method": "Plane-wave PAW DFT in VASP 6.6.1, in r²SCAN, RPBE and PBEsol, all on that one structure, with a cutoff of 450 eV, real-space projectors, Gaussian smearing of 0.15 eV, a Γ-centred 3×3 mesh, and the Coulomb kernel cut off across the vacuum. The PAW files are Mo_sv, O, C, N_GW and H. Each energy is the difference of two self-consistent total energies, with and without the hole (ΔSCF). The hole is spherical and has no spin, and the rest of the core is frozen. The runs have no spin. The electron goes to the Fermi level. Our own classical correction, for a charge and its mirror image with the calculated dipole, takes out the repulsion of the hole's periodic images. Charges are Bader's, from critic2, and count the hole's own. They're only a rough guide to a shift, since a hole makes its atom's basin swell, and the border between two atoms of one element moves easily. So a species' gain of Bader electrons overstates what the hole draws from the slab, most of all where its atom is bonded to the surface. A bond here is a distance within about 0.4 Å of the sum of two covalent radii.", "scale": "The calculation gives only differences, so each functional is made to match one measured line of each element, which no shift depends on: N 1s at 405.52 eV in NH3 gas (as given by Jana and Herbert, 2023); C 1s at 290.84 eV in CH4 gas (as given by Wang and Chong, 2025); Mo 3d5/2 at 227.9 eV from the Fermi level in molybdenum (as given by the X-Ray Data Booklet).", "known_errors": "Our lab check was on faces of metals, clean and with atoms or small molecules. r²SCAN missed 19 measured shifts of the substrate's own top atoms by 0.07 eV on average, or 20% of their mean size (RPBE by 0.06 eV and PBEsol by 0.06 eV), and by 0.1 at most, and had the right sign in 15 of the 15 of 0.2 eV or more. It missed 34 binding energies by 0.20 eV on average, or 0.05% (RPBE by 0.26 eV and PBEsol by 0.27 eV), and by 0.7 at most. In a change of those from one species or surface to another it missed by 0.29 eV, or 23% of the changes' mean size. That met our own marks. It had no case like this one, with such a species on this sort of substrate, so these values' errors may be larger. On the molecules by which we chose the PAW files, r²SCAN's shifts differed on average from those of all-electron PySCF, whose whole core relaxes, by 0.04 eV for N (1%; 8 molecules; 0.02 eV in the final-state part alone), 0.05 eV for C (1%; 10 molecules; 0.03 eV in the final-state part alone) and 0.17 eV for Mo (3%; 4 molecules; 0.04 eV in the final-state part alone). In tests on Al, Cu or Ru, a line moved by 0.02 eV on average and 0.07 at most with the holes twice as far apart, at the same coverage (6 holes, in PBEsol); by 0.01 eV on average and 0.02 at most with a finer k-mesh (6 holes, in PBEsol); by 0.04 eV on average and 0.14 at most with a cutoff of 600 eV and exact projectors (6 holes, in r²SCAN). At the top of a tall species the holes' distance moved one by 0.11 eV. No thicker slab of a metal was tested. No shift of a surface species from a free molecule was checked against measurements, and such a one also has the error of the face's vacuum level. The lines are for this coverage, and include the field of the species in the other cells. In three PBEsol tests outside metals, a quarter of the coverage moved a line by 0.14 to 0.37 eV, or 14 to 27% of the species' change to the vacuum level. A line also depends on its structure: bonds 0.02 Å shorter moved one molecule's Hf 4f by 0.22 eV.", "substrate": {"about": "Its own lines are of a hole in a supercell of 64 atoms of the bulk crystal, at the slab's calculated lattice. The scales' crystals have lattices of their own, so even a pure metal's line can differ a little from the one that sets its scale.", "binding_energy_eV": {"Mo 3d5/2": {"r²SCAN": 227.9, "RPBE": 227.9, "PBEsol": 227.9}}, "clean_face's_work_function_eV": {"r²SCAN": 5.09, "RPBE": 4.9, "PBEsol": 5.16}, "work_function_with_the_species_in_r²SCAN_eV": 4.54}, "lines": [{"line": "N 1s", "atom": "N1", "which_is": "N in triazole, bonded to C and N, and to Mo of the surface", "atoms_like_it_with_itself": 1, "bond_lengths_ang": {"C": [1.34], "N": [1.36], "surface Mo": [2.27]}, "height_over_the_clean_face's_outermost_heavy_atom_ang": 1.1, "binding_energy_eV": {"r²SCAN": 400.3, "RPBE": 400.21, "PBEsol": 400.36}, "shifts": [{"from": "free triazole's N bonded to C and N", "eV": {"r²SCAN": -0.4, "RPBE": -0.58, "PBEsol": -0.4}, "initial-state_part_in_r²SCAN_eV": 2.45, "final-state_part_in_r²SCAN_eV": -2.85}], "in_r²SCAN": {"bader_charge_without_and_with_the_hole_e": [-0.83, -0.85], "species'_gain_of_bader_electrons_with_the_hole": 0.65, "correction_for_the_hole's_images_already_included_eV": -0.02}}, {"line": "C 1s", "atom": "C2", "which_is": "C in triazole, bonded to H and 2 N", "atoms_like_it_with_itself": 1, "bond_lengths_ang": {"H": [1.08], "N": [1.34, 1.34]}, "height_over_the_clean_face's_outermost_heavy_atom_ang": 2.1, "binding_energy_eV": {"r²SCAN": 285.81, "RPBE": 285.69, "PBEsol": 285.76}, "shifts": [{"from": "free triazole's C bonded to H and 2 N (the one at 292.12 eV in r²SCAN, 1.32 and 1.36 Å from its heavy neighbours)", "eV": {"r²SCAN": -1.21, "RPBE": -1.38, "PBEsol": -1.24}, "initial-state_part_in_r²SCAN_eV": 1.77, "final-state_part_in_r²SCAN_eV": -2.98}], "in_r²SCAN": {"bader_charge_without_and_with_the_hole_e": [1.08, -0.24], "species'_gain_of_bader_electrons_with_the_hole": 0.73, "correction_for_the_hole's_images_already_included_eV": -0.02}}, {"line": "C 1s", "atom": "C3", "which_is": "C in triazole, bonded to H and 2 N", "atoms_like_it_with_itself": 1, "bond_lengths_ang": {"H": [1.08], "N": [1.33, 1.33]}, "height_over_the_clean_face's_outermost_heavy_atom_ang": 3.1, "binding_energy_eV": {"r²SCAN": 286.24, "RPBE": 286.11, "PBEsol": 286.17}, "shifts": [{"from": "free triazole's C bonded to H and 2 N (the one at 292.76 eV in r²SCAN, 1.32 and 1.34 Å from its heavy neighbours)", "eV": {"r²SCAN": -1.43, "RPBE": -1.58, "PBEsol": -1.44}, "initial-state_part_in_r²SCAN_eV": 1.46, "final-state_part_in_r²SCAN_eV": -2.89}], "in_r²SCAN": {"bader_charge_without_and_with_the_hole_e": [1.15, -0.24], "species'_gain_of_bader_electrons_with_the_hole": 0.78, "correction_for_the_hole's_images_already_included_eV": -0.03}}, {"line": "N 1s", "atom": "N4", "which_is": "N in triazole, bonded to H, C and N", "atoms_like_it_with_itself": 1, "bond_lengths_ang": {"H": [1.02], "C": [1.33], "N": [1.36]}, "hydrogen_bonds": ["donated to O, 1.95 Å from the H"], "height_over_the_clean_face's_outermost_heavy_atom_ang": 1.8, "binding_energy_eV": {"r²SCAN": 401.17, "RPBE": 401.06, "PBEsol": 401.12}, "shifts": [{"from": "free triazole's N bonded to H, C and N", "eV": {"r²SCAN": -1.38, "RPBE": -1.56, "PBEsol": -1.43}, "initial-state_part_in_r²SCAN_eV": 1.29, "final-state_part_in_r²SCAN_eV": -2.67}], "in_r²SCAN": {"bader_charge_without_and_with_the_hole_e": [-0.93, -0.99], "species'_gain_of_bader_electrons_with_the_hole": 0.66, "correction_for_the_hole's_images_already_included_eV": -0.02}}, {"line": "N 1s", "atom": "N5", "which_is": "N in triazole, bonded to 2 C", "atoms_like_it_with_itself": 1, "bond_lengths_ang": {"C": [1.33, 1.34]}, "height_over_the_clean_face's_outermost_heavy_atom_ang": 3.3, "binding_energy_eV": {"r²SCAN": 399.11, "RPBE": 399.04, "PBEsol": 399.08}, "shifts": [{"from": "free triazole's N bonded to 2 C", "eV": {"r²SCAN": -0.8, "RPBE": -0.97, "PBEsol": -0.87}, "initial-state_part_in_r²SCAN_eV": 1.41, "final-state_part_in_r²SCAN_eV": -2.21}], "in_r²SCAN": {"bader_charge_without_and_with_the_hole_e": [-1.24, -1.15], "species'_gain_of_bader_electrons_with_the_hole": 0.59, "correction_for_the_hole's_images_already_included_eV": -0.08}}, {"line": "Mo 3d5/2", "atom": "Mo6", "which_is": "surface Mo bonded to O and 10 Mo, and to N of the species", "atoms_like_it_with_itself": 1, "bond_lengths_ang": {"O": [2.09], "Mo": "2.61 to 3.26", "species N": [2.27]}, "height_over_the_clean_face's_outermost_heavy_atom_ang": -1.0, "binding_energy_eV": {"r²SCAN": 228.21, "RPBE": 228.15, "PBEsol": 228.16}, "shifts": [{"from": "the substrate's own line", "eV": {"r²SCAN": 0.31, "RPBE": 0.25, "PBEsol": 0.26}, "initial-state_part_in_r²SCAN_eV": 0.46, "final-state_part_in_r²SCAN_eV": -0.15}], "in_r²SCAN": {"bader_charge_without_and_with_the_hole_e": [0.56, 0.13], "correction_for_the_hole's_images_already_included_eV": 0.0}}], "agreement_of_the_functionals": {"shifts_whose_sign_they_agree_on": 6, "shifts_whose_sign_they_disagree_on": 0, "their_mean_span": "0.15 eV, or 16% of the shifts' mean size"}, "clean_face's_top_atoms'_binding_energies_in_r²SCAN_eV": ["Mo bonded to 2 O and 10 Mo, 1.1 Å deep: 228.29", "Mo bonded to O and 10 Mo, 1.2 Å deep: 228.05", "Mo bonded to 14 Mo, 3.4 Å deep: 228.01"], "structure": {"about": "In Å, with z along the outward normal. The atoms with lines are numbered, and the rest of the species and the slab's nearest atoms follow.", "cell_ang": [[10.891, 0.0, 0.0], [-3.63, 10.268, 0.0], [0.0, 0.0, 22.0]], "atoms": ["N1 0.00 0.00 0.00", "C2 -0.55 -0.79 0.93", "C3 -0.11 0.97 1.96", "N4 0.28 1.14 0.69", "N5 -0.64 -0.23 2.14", "Mo6 0.75 -0.20 -2.13", "H -0.91 -1.78 0.69", "H 0.01 1.74 2.71", "H 0.78 1.90 0.25", "O 1.27 3.22 -1.11", "O 2.29 0.74 -1.09", "O -2.39 -1.90 -1.14", "Mo -1.86 -0.25 -2.26", "Mo 1.65 -2.69 -2.31", "Mo -0.05 -1.48 -4.50", "Mo -0.16 2.46 -2.37", "Mo 1.77 1.07 -4.45", "Mo 3.61 -0.25 -2.26", "O 3.09 -1.87 -1.12", "Mo -0.95 -2.83 -2.26", "Mo -0.95 1.06 -4.49", "Mo 2.70 2.32 -2.27", "Mo 2.66 -1.48 -4.45", "O -1.46 -4.45 -1.13", "O -3.26 0.69 -1.13"]}, "run_times": ["the ground state of a slab in VASP, in PBEsol and then RPBE and then r²SCAN (80 atoms): 2,786 s on 16 vCPUs (AMD EPYC).", "a core hole of a slab in VASP, in PBEsol and then RPBE and then r²SCAN, 6 runs (80 atoms): 2,684 to 3,323 s each on 16 vCPUs (AMD EPYC, Intel Xeon)."]}